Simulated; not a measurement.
{"property": "binding energies and charge levels of a defect pair", "host": "rock-salt MgO", "formula": "MgO", "space_group": "Fm-3m", "defect": "Ga on a site of Mg next to an interstitial H", "symbol": "Ga_Mg–H_i", "method": "The defects' values and the gaps are calculated by DFT, and not measured. The main ones are the hybrid HSE06's, with PBE0's and r²SCAN's beside them where those were obtained. The program is the DFT code, a plane-wave PAW code, at 420 eV, with one mean-value k-point in each supercell. In every functional the cell is held at r²SCAN's lattice, and the host's sites and the distances between them are r²SCAN's. At each charge r²SCAN relaxed many starts in the small cell (sites, bonds made or broken, spins and random moves), and the best of those in the main cell. HSE06 then relaxed the best few at the charges that might be stable, with further starts where a carrier might settle on one atom. PBE0, whose gap is wider, relaxed HSE06's lowest states again. Charged cells have Kumagai and Oba's correction (Phys. Rev. B 89, 195205), by our own code, with the static permittivity. Band edges are the perfect crystal's in the same functional, a hybrid's from a coarse mesh plus r²SCAN's change to a fine one, and they aren't shifted to the measured gap. As a check of the size, r²SCAN's lowest structures were relaxed again in the large cell. There is no spin–orbit coupling, dispersion term or vibrational energy. Each run's spin is collinear and fixed. Open shells with no net spin were tried only on dangling bonds in a covalent crystal, or where some moments had turned over by themselves. Holes on separate anions were mostly tried only with parallel spins, so their net spin is undecided.", "known_error": "Against 60 measured levels of pairs, most of them in Si and none a deep one in an oxide, this method's HSE06 missed by 0.09 eV on average and by at most 0.42, so close levels or spins may be in the wrong order, and 14 of the 60 came out metastable or at or beyond a band's edge. Against 18 measured binding energies HSE06 missed by 0.21 eV on average and by at most 0.74, nearly always binding too strongly. Other functionals' values weren't checked against measurements. Levels in wide-gap oxides and nitrides are probably less sure, since they move with the share of exact exchange. The large cell moved about 95% of r²SCAN's levels and bindings by 0.09 eV or less, though it tends to move a layered host's further. Searching 61 defects again, with three times the random moves, found a lower state in HSE06 for 5 of them, by 0.2 to 0.5 eV, and at 7 of 183 stable charges.", "definitions": "The two parts are nearest neighbours of their kinds of site, and an interstitial lies beside its partner or on an atom beside it. A binding energy is the separate parts' energy less the pair's, so it's positive where they attract. At a fixed charge the parts share it in the cheapest way that their counted states allow, which may leave a hole (h⁺) or an electron (e⁻) to the crystal. At a given Fermi level each has its own stable charge, and electrons come and go at that level. A neutral defect is the lowest of its neutral state and its charged ones with their carriers given to the crystal, at the band's edge or self-trapped. Each charge has the lowest sites, shape and spin that were found for it, so a level may join states on unlike sites. Levels are thermodynamic. Stable charges, structures and unlabelled values are HSE06's. A level at or just beyond an edge is of a localised state, and may lie inside the real gap, above all where HSE06's is too narrow. Another functional's values are for the same charges, from its own valence band, and may lie outside its own gap. They're left out where no such state was obtained in it, or its lowest isn't counted. A state isn't counted if a carrier has over 30% of its weight spread on the far half of the atoms, so shallow, hydrogen-like levels are missing, and such a donor or acceptor shows as charged across the gap. Nor is one in which the host breaks down at an extreme charge, by joining its anions with more holes than the parts bring or by further atoms leaving their sites, though most that have a milder charge's shape do count, as do most pairs with v_O at +2. Such states weren't searched in full. A state's energy is its cell's less the perfect cell's, with its electrons exchanged at the valence band's top and no reservoir for its atoms. Its nearest atoms are in Å from its middle. An atom's moment is the spin in its share of the cell, which can be a neighbour's dangling bond's. A small v is a vacancy.", "notes_with_values_in_HSE06_unless_they_name_another_method": [], "band_gap_eV": {"HSE06": 6.54, "PBE0": 7.28, "r2SCAN": 5.68}, "binding_energies": {"at_fixed_charge": [{"reaction": "Ga_Mg(+1) + H_i(+1) → Ga_Mg–H_i(+2)", "binding_eV": {"HSE06": -0.34, "PBE0": -0.34, "r2SCAN": -0.35, "r2SCAN_in_the_large_cell": -0.35}}, {"reaction": "Ga_Mg(+1) + H_i(-1) → Ga_Mg–H_i(0)", "binding_eV": {"HSE06": 1.12, "PBE0": 1.13, "r2SCAN": 1.15, "r2SCAN_in_the_large_cell": 1.13}}, {"reaction": "Ga_Mg(-1) + H_i(-1) → Ga_Mg–H_i(-2)", "binding_eV": {"HSE06": 0.03, "PBE0": 0.03, "r2SCAN": 0.04, "r2SCAN_in_the_large_cell": 0.06}}], "by_fermi_level_in_HSE06": [{"fermi_level": "the valence band's top", "reaction": "Ga_Mg(+1) + H_i(+1) → Ga_Mg–H_i(+2)", "binding_eV": {"HSE06": -0.34}}, {"fermi_level": "mid-gap", "reaction": "Ga_Mg(+1) + H_i(+1) → Ga_Mg–H_i(+2)", "binding_eV": {"HSE06": -0.34}}, {"fermi_level": "the conduction band's bottom", "reaction": "Ga_Mg(-1) + H_i(-1) → Ga_Mg–H_i(-2)", "binding_eV": {"HSE06": 0.03}}], "between_neutral_defects_in_HSE06": {"binding_eV": {"HSE06": 2.87}, "with_their_carriers_in_the_crystal": []}}, "stable_charges_in_HSE06": [2, 0, -2], "charge_transition_levels": [{"transition": "(+2/0)", "above_valence_band_eV": {"HSE06": 4.12, "PBE0": 4.5, "r2SCAN": 3.28, "r2SCAN_in_the_large_cell": 3.28}, "below_conduction_band_in_HSE06_eV": 2.43}, {"transition": "(0/-2)", "above_valence_band_eV": {"HSE06": 6.23, "PBE0": 6.62, "r2SCAN": 5.46, "r2SCAN_in_the_large_cell": 5.44}, "below_conduction_band_in_HSE06_eV": 0.31}], "levels_of_metastable_charges_between": [{"transition": "(+2/+1)", "above_valence_band_eV": {"HSE06": 4.61, "r2SCAN": 3.67}, "below_conduction_band_in_HSE06_eV": 1.93}, {"transition": "(+1/0)", "above_valence_band_eV": {"HSE06": 3.63, "r2SCAN": 2.89}, "below_conduction_band_in_HSE06_eV": 2.92}, {"transition": "(0/-1)", "above_valence_band_eV": {"HSE06": 6.48, "r2SCAN": 5.67}, "below_conduction_band_in_HSE06_eV": 0.06}, {"transition": "(-1/-2)", "above_valence_band_eV": {"HSE06": 5.97, "r2SCAN": 5.25}, "below_conduction_band_in_HSE06_eV": 0.57}], "parts_alone": {"Ga_Mg": {"stable_charges_in_HSE06": [1, -1], "charge_transition_levels": [{"transition": "(+1/-1)", "above_valence_band_eV": {"HSE06": 5.68, "PBE0": 6.07, "r2SCAN": 4.91, "r2SCAN_in_the_large_cell": 4.9}, "below_conduction_band_in_HSE06_eV": 0.86}], "levels_of_metastable_charges_between": [{"transition": "(+1/0)", "above_valence_band_eV": {"HSE06": 5.91, "PBE0": 6.3, "r2SCAN": 5.1, "r2SCAN_in_the_large_cell": 5.1}, "below_conduction_band_in_HSE06_eV": 0.63}, {"transition": "(0/-1)", "above_valence_band_eV": {"HSE06": 5.45, "PBE0": 5.83, "r2SCAN": 4.72, "r2SCAN_in_the_large_cell": 4.69}, "below_conduction_band_in_HSE06_eV": 1.09}]}, "H_i": {"stable_charges_in_HSE06": [1, -1], "charge_transition_levels": [{"transition": "(+1/-1)", "above_valence_band_eV": {"HSE06": 4.84, "PBE0": 5.23, "r2SCAN": 4.03, "r2SCAN_in_the_large_cell": 4.02}, "below_conduction_band_in_HSE06_eV": 1.7}], "levels_of_metastable_charges_between": [{"transition": "(+1/0)", "above_valence_band_eV": {"HSE06": 5.52, "r2SCAN": 4.54}, "below_conduction_band_in_HSE06_eV": 1.02}, {"transition": "(0/-1)", "above_valence_band_eV": {"HSE06": 4.17, "r2SCAN": 3.51}, "below_conduction_band_in_HSE06_eV": 2.37}]}}, "states": [{"method": "HSE06", "charge": 2, "stable_for_fermi_levels_eV": [0.0, 4.12], "net_spin_μB": 0, "structure": "One H lies between the sites, with 1 O at 0.97 Å. One Ga lies on a 6-fold site of Mg, with 6 O at 2.02 to 2.03 Å. Those two atoms are 2.65 Å apart.", "energy_eV": {"HSE06": -1877.257}, "of_which_Kumagai_Oba_correction_eV": 0.8, "nearest_atoms": ["H 0.76 -0.77 -0.76", "Ga -0.76 0.77 0.76", "O 1.33 -1.32 -1.32", "Mg -0.96 -1.40 -1.40", "Mg 1.40 -1.40 0.96", "Mg 1.40 0.96 -1.40", "O -2.78 0.76 0.76", "O -0.76 2.78 0.76", "O -0.76 0.76 2.78", "O 1.26 0.73 0.73", "O -0.72 0.73 -1.26", "O -0.72 -1.27 0.72", "Mg 1.32 -3.50 -1.32", "Mg 1.32 -1.32 -3.50", "Mg 3.50 -1.32 -1.32"], "next_state_found": {"method": "HSE06", "higher_by_eV": {"HSE06": 0.25}, "net_spin_μB": 0, "structure": "One H lies between the sites, with 1 O at 0.97 Å. One Ga lies on a 6-fold site of Mg, with 6 O at 1.94 to 2.22 Å. Those two atoms are 2.85 Å apart."}}, {"method": "HSE06", "charge": 1, "stable_for_fermi_levels_eV": null, "net_spin_μB": 1, "structure": "One Ga lies 0.30 Å from a 6-fold site of Mg, with 1 H at 1.71 Å and 5 O at 1.85 to 2.12 Å. One H lies between the sites, with 1 O at 1.03 Å. Those two atoms are 1.71 Å apart. Its largest moments, in μB, are 0.26 on H, 0.21 on Ga and 0.15 on O.", "energy_eV": {"HSE06": -1872.65}, "of_which_Kumagai_Oba_correction_eV": 0.24}, {"method": "HSE06", "charge": 0, "stable_for_fermi_levels_eV": [4.12, 6.23], "net_spin_μB": 0, "structure": "One Ga lies on a 6-fold site of Mg, with 1 H at 1.46 Å and 3 O at 1.92 Å. One H lies between the sites, with 1 Ga at 1.46 Å, 4 O at 2.02 to 2.42 Å and 3 Mg at 2.06 to 2.07 Å. Those two atoms are 1.46 Å apart.", "energy_eV": {"HSE06": -1869.024}, "of_which_Kumagai_Oba_correction_eV": 0, "nearest_atoms": ["Ga -0.42 -0.42 -0.42", "H 0.42 0.42 0.42", "O -0.28 -0.28 -2.33", "O -2.33 -0.28 -0.28", "O -0.28 -2.33 -0.28", "O -0.36 -0.36 2.11", "O 2.11 -0.36 -0.36", "O -0.36 2.11 -0.36", "Mg 1.79 -0.28 1.80", "Mg 1.80 1.80 -0.28", "Mg -0.28 1.80 1.80", "O 1.82 1.82 1.82", "Mg -2.42 -0.25 -2.42", "Mg -0.25 -2.42 -2.42", "Mg -2.42 -2.42 -0.26"], "next_state_found": {"method": "HSE06", "higher_by_eV": {"HSE06": 0.48}, "net_spin_μB": 0, "structure": "One Ga lies on a 6-fold site of Mg, with 6 O at 1.86 to 2.08 Å. One H lies between the sites, with 4 Mg at 1.73 to 1.87 Å and 2 O at 2.08 to 2.09 Å. Those two atoms are 3.48 Å apart."}}, {"method": "HSE06", "charge": -1, "stable_for_fermi_levels_eV": null, "net_spin_μB": 1, "structure": "One Ga lies on a 6-fold site of Mg, with 1 H at 1.61 Å, 6 O at 2.28 to 2.30 Å and 3 Mg at 2.87 to 2.88 Å. One H lies between the sites, with 1 Ga at 1.61 Å, 3 Mg at 1.84 Å and 4 O at 2.09 Å. Those two atoms are 1.61 Å apart. Its largest moments, in μB, are 0.41 on Ga, 0.10 on H, 0.10 on O, 0.10 on O and 0.10 on O.", "energy_eV": {"HSE06": -1862.541}, "of_which_Kumagai_Oba_correction_eV": 0.118}, {"method": "HSE06", "charge": -2, "stable_for_fermi_levels_eV": [6.23, 6.54], "net_spin_μB": 0, "structure": "One H lies between the sites, with 1 Ga at 1.69 Å, 3 Mg at 1.78 to 1.79 Å and 4 O at 2.06 to 2.14 Å. One Ga lies on a 6-fold site of Mg, with 1 H at 1.69 Å, 6 O at 2.31 to 2.46 Å and 5 Mg at 2.84 to 2.98 Å. Those two atoms are 1.69 Å apart.", "energy_eV": {"HSE06": -1856.568}, "of_which_Kumagai_Oba_correction_eV": 0.595, "nearest_atoms": ["H -0.49 -0.49 0.49", "Ga 0.49 0.49 -0.49", "Mg -1.51 -1.52 -0.54", "Mg 0.54 -1.52 1.52", "Mg -1.52 0.55 1.51", "O -1.68 -1.68 1.68", "O 0.70 -1.81 -0.70", "O 0.69 0.70 1.81", "O -1.81 0.70 -0.70", "O 2.95 0.55 -0.54", "O 0.55 0.55 -2.95", "O 0.55 2.95 -0.54"], "next_state_found": {"method": "HSE06", "higher_by_eV": {"HSE06": 0.28}, "net_spin_μB": 0, "structure": "One H lies between the sites, with 4 Mg at 1.75 to 1.78 Å and 4 O at 2.08 to 2.11 Å. One Ga lies on a 6-fold site of Mg, with 6 O at 2.30 to 2.32 Å and 6 Mg at 2.94 to 2.97 Å. Those two atoms are 4.51 Å apart."}}], "search": {"charges_tried": [-4, -3, -2, -1, 0, 1, 2], "r2SCAN_relaxations_in_the_small_cell": 353, "r2SCAN_relaxations_in_the_main_cell": 45, "HSE06_relaxations": 14}, "host_crystal": {"lattice": "relaxed in r²SCAN", "primitive_cell_Å": ["2.1022 -2.1022 0.0000", "-2.1022 0.0000 -2.1022", "2.1022 2.1022 0.0000"], "atoms_Å": ["Mg 0.0000 0.0000 0.0000", "O 2.1022 0.0000 0.0000"], "static_permittivity_in_r2SCAN_xx_yy_zz": [9.8, 9.8, 9.8], "supercells": {"small": {"atoms": 78, "nearest_image_Å": 9.9}, "main": {"atoms": 160, "nearest_image_Å": 12.6, "matrix": [[1, 4, 5], [-1, -2, 3], [3, -2, -1]], "k_point": [0.23, -0.23, -0.25]}, "large": {"atoms": 350, "nearest_image_Å": 16}}}, "run_times": ["search of many r²SCAN relaxations, four at a time, in the small cell, 11 runs (78 to 79 atoms): 390 to 889 s each on 16 vCPUs (AMD EPYC).", "r²SCAN relaxation, in the main cell, 46 runs: 37 to 264 s each on 8 vCPUs (AMD EPYC, Intel Xeon).", "HSE06 band edges, in the primitive cell (2 atoms): 10 s on 32 vCPUs (AMD EPYC).", "r²SCAN band edges, in the primitive cell, 2 runs (2 atoms): 6 to 21 s each on 32 vCPUs (AMD EPYC).", "HSE06 relaxation, in the main cell, 15 runs: 5 to 19 s each on one H100.", "r²SCAN relaxation, in the large cell, 4 runs: 5 to 6 s each on one H100.", "PBE0 relaxation, in the main cell, 4 runs: 5 to 6 s each on one H100.", "PBE0 band edges, in the primitive cell (2 atoms): 7 s on 32 vCPUs (AMD EPYC)."]}